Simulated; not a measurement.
{"formula": "KLuW2O8", "space_group": "C2/c", "property": "sound speeds, the Debye temperature, and rough estimates of the thermal conductivity", "method": {"name": "Christoffel's equation for sound, starting from the crystal as relaxed in revPBE", "program": "dft", "in_general": "The elastic constants, from strained cells in the ground state's own method, give the speeds and the Debye temperature. Cahill's model gives the conductivity of a glass, and Slack's formula a rough one for the crystal, with no scattering calculated and the anharmonicity guessed from Poisson's ratio. In our test on 51 measured crystals, with r²SCAN's elastic constants, Slack's was typically off by a factor of 2.6, either way. The ground state's own program gives the stresses. Our own scripts fit the elastic constants to them, and apply the published formulas."}, "values": {"longitudinal_sound_speed_of_a_polycrystal_in_km/s": null, "shear_sound_speed_of_a_polycrystal_in_km/s": null, "Debye_mean_of_the_sound_speeds_in_km/s": null, "highest_sound_speed_in_any_direction_in_km/s": null, "lowest_sound_speed_in_any_direction_in_km/s": null, "acoustic_impedance_of_a_polycrystal_in_MRayl": null, "Debye_temperature_from_the_elastic_constants_in_K": null, "least_lattice_thermal_conductivity_at_300_K_by_Cahill's_model_in_W/(m_K)": null, "lattice_thermal_conductivity_at_300_K_by_Slack's_formula_in_W/(m_K)": null}, "structure": {"cell": {"a": 11.027, "b": 10.433, "c": 7.715, "beta": 131.6}, "sites": [["K", "4e", 0, 0.2011, 0.25], ["Lu", "4e", 0, 0.776, 0.25], ["W", "8f", 0.1955, 0.4967, 0.2339], ["O", "8f", 0.0162, 0.3909, 0.9584], ["O", "8f", 0.1386, 0.0934, 0.7022], ["O", "8f", 0.1905, 0.4239, 0.4391], ["O", "8f", 0.208, 0.1486, 0.1152]], "relaxed_in": "revPBE", "starting_structure": "a measured one from the Crystallography Open Database"}, "notes_on_the_results": {"notes": ["Sound, from the elastic constants by the DFT code's revPBE: there are no speeds to give.", "Elastic constants in GPa (atoms relaxed under strains of about 1%, x along a and y in the plane of a and b): C₁₁ = 94.2, C₁₂ = 32.4, C₁₃ = 50.4, C₂₂ = 145, C₂₃ = 65.6, C₃₃ = 133, C₄₄ = 47.0, C₅₅ = 44.4, C₆₆ = 0.0, C₁₅ = 0.3, C₂₅ = 1.8, C₃₅ = 25.1, C₄₆ = −10.2.", "The crystal is mechanically unstable, and has no moduli: a strain in the proportions ε₄ = 0.2, ε₆ = 1 lowers its energy."]}, "run_times": {"this_calculation": ["revPBE relaxation in a fixed cell for the elastic constants, 9 runs (24 atoms, 60 k-points): from 8 s (3 steps) to 34 s (6 steps) on 16 vCPUs, summing to 3.0 min."]}}